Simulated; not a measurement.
{"formula": "Hf2FeRu", "space_group": "P4/mmm", "property": "electric field gradients and quadrupole couplings", "method": {"name": "r²SCAN", "program": "dft", "known_error": "In our tests on 74 crystals, none a known magnet or with a U, 83 quadrupole couplings lay typically 10% from the measured ones, but small ones can be far off, and in four salts with nearly degenerate d orbitals Fe's Mössbauer splittings were mostly 1.6 to 3 times too large."}, "notes": ["The gradients are for atoms at rest. Vzz is the tensor's principal value of largest size. A coupling is the size of eQVzz/h, for the isotope's tabulated quadrupole moment Q (Stone, IAEA, INDC(NDS)-0833, 2021).", "Spin–orbit coupling is left out, which can move the gradients at and beside Hf. In our tests it moved some heavy elements' by next to nothing, and Bi's in Bi₂Se₃ by over half.", "The gradients are those of the magnetic state, whose order, uneven filling of the orbitals or slight distortion can give a site a gradient or an asymmetry that the structure's symmetry forbids. Where it makes a site's atoms differ, the largest is given. An NQR line leaves out the hyperfine field of that order, which would split it.", "The remaining notes are on the crystal's structure and ground state.", "r²SCAN puts the magnetic metals Cr, Fe and Co too low in energy beside many of their compounds, so one that has been made can seem unstable, most of all where that element is among its competing phases.", "r²SCAN can give a metal moments that are too large, or that the real one lacks, and can choose the wrong order."], "caution": "Some of these results are doubtful; see the notes after them.", "values": {"sites": {"Hf": {"Vzz_1e21_V_per_m2": 6.09, "asymmetry": 0.91, "Vzz_axis": "at right angles to c", "isotope": "177Hf", "quadrupole_coupling_size_MHz": 497, "highest_NQR_line_MHz": 96.9}, "Fe": {"Vzz_1e21_V_per_m2": -0.02}, "Ru": {"Vzz_1e21_V_per_m2": null}}}, "structure": {"cell": {"a": 4.508, "c": 3.196}, "sites": [["Hf", "2e", 0, 0.5, 0.5], ["Fe", "1a", 0, 0, 0], ["Ru", "1c", 0.5, 0.5, 0]], "relaxed_in": "r²SCAN", "starting_structure": "a calculated one from the Alexandria database"}, "ground_state": {"method": "r²SCAN", "program": "dft", "energy_above_hull_meV_per_atom": 45, "magnetic_order": "antiferromagnetic"}, "notes_on_the_results": {"notes": ["In 10²¹ V/m², Vzz comes out as under 0.005 in size at Ru. That isn't given as a value, since it changes much with the k-points.", "At Fe, a coarser mesh of k-points may change the gradient by up to a quarter, or by 0.04 × 10²¹ V/m² where it is small.", "At Fe the asymmetry comes out as 0.00. Only Vzz is given as a value, and it shows only that the gradient is near zero, since in a metal so small a one may be mostly the k-mesh's noise.", "Where the asymmetry is near 1, Vzz's sign and axis say little."]}, "run_times": {"this_property": ["r²SCAN single point with electric field gradients, 2 runs (8 atoms, spin-polarised): 45 s (1,372 k-points) and 85 s (2,916 k-points) on 16 vCPUs (AMD EPYC)."]}}